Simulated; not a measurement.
{"formula": "BaMg2PtZn", "space_group": "I4mm", "property": "relaxed structure and formation energy", "method": {"name": "r²SCAN", "program": "our DFT code", "known_error": "On alloys and other crystals with few anions or none in our tests, it missed measured formation enthalpies by 0.05 eV per atom and volumes by 1.5% on average. Its competing phases and elements may have used any of our builds. Put on one zero, their energies agreed within 0.13 meV per atom in nine of ten, but about one magnetic run in fifty ended in another state."}, "notes": ["A learned potential took the relaxation's first steps, and DFT finished it. No distortion of lower symmetry was looked for, except any that an order of spins or orbitals brings, so the crystal may be unstable against one.", "The values with spin–orbit coupling rest on a further run, with no atom moved. All the others leave it out. In our tests on six compounds, our DFT code and VASP differed by 0.01 eV per atom on average in the coupling's effect on the formation energy.", "The hull is built from a list of measured and predicted phases of these elements, in the same method. Most of those were relaxed by a learned potential and then loosely by DFT, which in a few left the potential's cell as it was.", "In our tests the cohesive energies of 22 transition metals missed by 0.4 eV per atom on average, and a compound carries its elements' errors in proportion.", "The states at the Fermi level are averaged over about 0.1 eV.", "The formation energy is relative to bcc Ba, hcp Mg, fcc Pt and hcp Zn.", "Our list of phases has no other structure of this formula, so none was compared."], "values": {"formation_energy_eV_per_atom": -0.495, "energy_above_hull_meV_per_atom": 53, "cohesive_energy_eV_per_atom": 3.02, "band_gap_eV": 0.0, "states_at_fermi_level_per_eV_per_atom": 0.5, "unenhanced_sommerfeld_coefficient_mJ_per_K2_per_mol_of_atoms": 1.17, "density_g_per_cm3": 6.11, "volume_Å3_per_atom": 24.26, "magnetic_order": "none", "formation_energy_with_spin_orbit_eV_per_atom": -0.479, "band_gap_with_spin_orbit_eV": 0.0, "states_at_fermi_level_with_spin_orbit_per_eV_per_atom": 0.52, "dimensions_of_bonding": 3, "is_polar": true, "nearest_neighbours_Å": {"Pt–Zn": 2.62, "Mg–Pt": 2.73, "Ba–Zn": 3.42}, "neighbours": {"Ba": "4 Zn at 3.42 Å, 4 Pt at 3.44 Å and 8 Mg (4 at 3.65 and 4 at 3.87 Å)", "Mg": "2 Pt at 2.73 Å, 2 Zn at 2.92 Å, 4 Mg at 3.17 Å and 4 Ba (2 at 3.65 and 2 at 3.87 Å) [distorted cuboctahedron]", "Pt": "1 Zn at 2.62 Å, 4 Mg at 2.73 Å and 4 Ba at 3.44 Å", "Zn": "1 Pt at 2.62 Å, 4 Mg at 2.92 Å and 4 Ba at 3.42 Å"}, "lowest_mixture_of_other_formulas": [{"formula": "BaMg2Pt", "space_group": "Cmcm", "share_of_atoms": 0.48, "formation_energy_eV_per_atom": -0.619, "structure_is_from": "OQMD"}, {"formula": "BaZn5", "space_group": "Cmcm", "share_of_atoms": 0.24, "formation_energy_eV_per_atom": -0.26, "structure_is_from": "the Materials Project"}, {"formula": "Mg3Pt", "space_group": "P6_3cm", "share_of_atoms": 0.16, "formation_energy_eV_per_atom": -0.62, "structure_is_from": "the Materials Project"}, {"formula": "BaMgPt", "space_group": "P4/nmm", "share_of_atoms": 0.12, "formation_energy_eV_per_atom": -0.753, "structure_is_from": "OQMD"}], "energy_above_that_mixture_meV_per_atom": 53}, "structure": {"cell": {"a": 4.482, "c": 12.08}, "sites": [["Ba", "2a", 0, 0, 0], ["Mg", "4b", 0, 0.5, 0.239], ["Pt", "2a", 0, 0, 0.6106], ["Zn", "2a", 0, 0, 0.3935]], "relaxed_in": "r²SCAN", "before_relaxation": {"source": "a calculated one from the Open Quantum Materials Database", "space_group": "I4mm", "cell": {"a": 4.51, "c": 12.135}, "sites": [["Ba", "2a", 0, 0, 0], ["Mg", "4b", 0, 0.5, 0.2384], ["Pt", "2a", 0, 0, 0.6112], ["Zn", "2a", 0, 0, 0.3933]]}}, "notes_on_the_results": {"notes": ["No lower state came from starting with parallel spins."]}, "run_times": {"relaxation_and_ground_state": ["The learned potential PET-MAD, first guess at the structure, which DFT may not use (5 atoms): 10 s on 4 vCPUs (AMD EPYC).", "Our DFT code, r²SCAN single point, 5 runs (5 atoms): from 9 s (256 k-points, light settings) to 16 s (800 k-points) on 4 vCPUs (AMD EPYC), summing to 66 s.", "Our DFT code, r²SCAN relaxation (5 atoms, 288 k-points, 5 steps): 16 s on 4 vCPUs (AMD EPYC).", "Our DFT code, r²SCAN single point with band energies (5 atoms, 400 k-points, bands at 172 k-points): 19 s on 4 vCPUs (AMD EPYC).", "Our DFT code, r²SCAN single point with density of states (5 atoms, 147 k-points, 1,176-point k-mesh for the density of states): 17 s on 4 vCPUs (AMD EPYC).", "Our DFT code, r²SCAN+SOC single point with density of states (5 atoms, 147 k-points, 1,176-point k-mesh for the density of states): 17 s on 16 vCPUs (AMD EPYC).", "Together these used 13 vCPU-minutes."]}}